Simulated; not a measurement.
{"formula": "Ge", "space_group": "Fd-3m", "property": "point defect", "of": {"defect": "Ru on Ge's site"}, "method": {"name": "DD-RSH-CAM supercell at one k-point, with the atoms relaxed from where r²SCAN left them after a search in PBEsol, and corrected for its size, with r²SCAN's changes of energy in a larger supercell of 128 atoms", "program": "VASP 6.6.1, with our DFT code for the band gap and the permittivities, our DFT code for the step to the valence-band top, and pydefect 0.10.1 for the correction", "known_error": "Only four levels of V to Ni in semiconductors were checked, which were 0.5 eV from measured ones on average and up to 1.2; those tests had no larger supercell, no relaxation in the hybrid and no 4d or 5d guest. This method failed a later check on impurities in Ge, which was that check's only host with a gap under 1 eV. It missed 3 of 7 measured levels, and we allowed at most a fifth. With each missed one put at a band edge, it was off by 30% of the gap on average, and a guess of mid-gap by 38%. That leaves out 23 more, which it hadn't settled or hadn't been run for. Any check of this hybrid's levels against measurement, here or in the notes, used r²SCAN's step from the supercell's highest filled level to the valence-band top. None was repeated with the hybrid's own step, which is used here. That step is calculated in our DFT code, and is taken to be the same in VASP."}, "notes": ["Each charge's spin was chosen at a k-point that splits degenerate levels, and in PBEsol unless another came close there, so a higher one may be the true one. Only the nearest neighbours are listed, so longer bonds may be left out."], "caution": "Some of these results are doubtful; see the notes after them.", "values": {"host_band_gap_eV": 0.69, "stable_charges": [0, -1], "further_charges_may_be_stable": true, "transition_levels": [{"charges": "0/-1", "above_valence_band_eV": 0.55, "below_conduction_band_eV": 0.14}]}, "structure": {"origin_choice": 2, "cell": {"a": 5.673}, "sites": [["Ge", "8a", 0.125, 0.125, 0.125]], "relaxed_in": "r²SCAN", "starting_structure": "a measured one from the Crystallography Open Database"}, "ground_state": {"method": "r²SCAN", "program": "our DFT code", "energy_above_hull_meV_per_atom": 0, "magnetic_order": "none"}, "notes_on_the_results": {"notes": ["Charges from 0 to −4 were calculated, in a supercell of 54 atoms whose images lie 12.0 Å apart. There, at one mean-value k-point, away from Γ, VASP relaxed 18 defect structures with PBEsol, and then, with r²SCAN, the best at each charge that the defect held. A relaxation stops, often at its first step in the second functional, once it is predicted to gain under 4 meV more in the first or 8 meV in the second, and that gain is counted. One that runs out of steps may have up to 50 meV left. The size correction (after Kumagai and Oba) uses a static permittivity of 17.5. Across a direct gap of only 0.37 eV that permittivity may be too large, and so the correction too small.", "VASP then relaxed the perfect cell and five of the defect's structures in DD-RSH-CAM, on the same lattice. The perfect cell's atoms hardly moved. The valence-band top is the perfect cell's highest level, moved by DD-RSH-CAM's own step from its k-point to the true top, and the gap of 0.7 eV is DD-RSH-CAM's by our DFT code. The step from the perfect cell's highest filled level to the valence-band top is 0.26 eV, by two DD-RSH-CAM runs in our DFT code on r²SCAN's structures: the perfect supercell at its one k-point, and the crystal's own cell on a k-mesh. Having only one k-point shifts that level, usually downwards through the exact exchange, and counting the step from it cancels that error. DD-RSH-CAM's share of exact exchange falls from 100% at short range to 6% at long range, which is the inverse of the crystal's electronic permittivity, and is half way between at 0.4 Å.", "With r²SCAN, VASP also relaxed the states that are stable or nearly so in a larger supercell, of 128 atoms whose images lie 16.0 Å apart, and corrected them likewise. That changed their energies by −0.02 eV at 0, +0.08 eV at −1 and +0.19 eV at −2. DD-RSH-CAM wasn't run in that cell, and its energies at those charges are given the same changes. A still larger cell might move a level by up to as much again, either way.", "As the Fermi level rises through the gap, the defect's charge goes from 0 to −1. (0/−1) lies 0.55 eV above the valence-band top and 0.14 eV below the conduction-band bottom. No positive state was found to be stable in the gap.", "Counting from the valence-band top, the study from r²SCAN's energies, in HSE06's gap of 0.8 eV, has (0/−1) at 0.53 eV. That puts (0/−1) 0.23 eV below HSE06's conduction-band bottom.", "At a charge of −1, with one unpaired electron and 65% of the atoms' spin on one Ru, it has 4 Ge at 2.35 Å, where Ge had 4 Ge at 2.46 Å. At a charge of 0, it has 4 Ge at 2.38 Å, where Ge had 4 Ge at 2.46 Å.", "The defect's own relaxation in DD-RSH-CAM gained 0.00 eV at 0, 0.00 eV at −1, 0.01 eV at −2, 0.02 eV at −3 and 0.01 eV at −4.", "Where Ru has a partly filled d or f shell, its levels are less sure, since its starting structures and spins come from semilocal functionals, and a hybrid too can misplace such a shell. No run was made at a positive charge, since the search stops where PBEsol shows no level of the defect's own for more holes, so such a state isn't ruled out.", "The functionals r²SCAN, HSE06 and DD-RSH-CAM agree that this defect can turn negative (an acceptor level), and that it is stable at a charge of 0 and −1. A level counts here however deep it is, and needn't dope the crystal. Further charges may be stable in each. The one level that can be compared is (0/−1): r²SCAN, HSE06 and DD-RSH-CAM put it 70%, 74% and 80% of the way up their gaps, and differ by 10% of the gap. These results aren't independent: each hybrid starts from r²SCAN's structures and spins and tries no other charge, and r²SCAN takes HSE06's band edges.", "The remaining notes are on the crystal's structure and ground state.", "In r²SCAN, a gap as narrow as this crystal's is often half the real one, or less."]}, "run_times": {"this_property": ["Our DFT code, r²SCAN DFPT permittivity and Born charges with their ground state (2 atoms, 9×9×9 k-mesh, further k-points of its own for the field's response): 17 s on 4 vCPUs (Intel Xeon).", "Our DFT code, RPA@r²SCAN dielectric matrix at one q-point with its ground state (2 atoms, 2×2×2 k-mesh, 410 empty bands, 150 eV screening cutoff): 4 s on 4 vCPUs (Intel Xeon).", "Our DFT code, DD-RSH-CAM single point (2 atoms, 7×7×7 k-mesh): 5 s on 16 vCPUs (AMD EPYC).", "Our DFT code, DD-RSH-CAM's screened stand-in single point with band energies (2 atoms, 7×7×7 k-mesh, bands at 3 k-points): 13 s on 16 vCPUs (AMD EPYC).", "Our DFT code, r²SCAN single point (2 atoms, 6×6×6 k-mesh): 4 s on 4 vCPUs (Intel Xeon).", "Our DFT code, HSE06 single point with band energies (2 atoms, 7×7×7 k-mesh, bands at 3 k-points): 10 s on 16 vCPUs (AMD EPYC).", "Our DFT code, r²SCAN single point with band energies (2 atoms, 7×7×7 k-mesh, bands at 4 k-points): 5 s on 4 vCPUs (Intel Xeon).", "Our DFT code, r²SCAN DFPT Γ-point phonons, permittivity and Born charges with their ground state (2 atoms, 9×9×9 k-mesh, further k-points of its own for the field's response): 20 s on 4 vCPUs (Intel Xeon).", "pydefect, finite-size charge corrections, 25 runs: 1 to 4 s each on 4 vCPUs (AMD EPYC), summing to 62 s.", "Our DFT code, DD-RSH-CAM single point of the perfect supercell for the step to the valence-band top (54 atoms, 1 k-point): 64 s on 16 vCPUs (Intel Xeon).", "Our DFT code, DD-RSH-CAM single point with band edges for the step to the valence-band top (2 atoms, 576 k-points): 32 s on 16 vCPUs (Intel Xeon).", "Its runs, timed or not, include those on the perfect crystal, and the semilocal search for the defect's structures."]}}